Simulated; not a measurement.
{"formula": "Rb3As", "space_group": "P6_3/mmc", "property": "Raman spectrum", "method": {"name": "harmonic modes at Γ, from force constants by displacements in r²SCAN+rVV10, and Born charges and Raman tensors by perturbation theory in r²SCAN, with Placzek's formula for a powder's areas at 532 nm and 300 K, off resonance", "program": "The DFT code, with our own scripts for the modes, their symmetries and their areas", "known_error": "In our tests on 40 insulators, half of 110 measured Raman lines were met within 1.4%, and nine in ten within 7%."}, "notes": ["Strongest means of largest area. Widths aren't calculated, and a narrow line may stand taller.", "Only a few kinds of bond are examined in naming a mode's motion, so it may also stretch others."], "caution": "Some of these results are doubtful; see the notes after them.", "structure": {"cell": {"a": 6.023, "c": 10.624}, "sites": [["Rb", "2b", 0, 0, 0.25], ["Rb", "4f", "1/3", "2/3", 0.5818], ["As", "2c", "1/3", "2/3", 0.25]], "relaxed_in": "r²SCAN+rVV10", "starting_structure": "a calculated one from the Materials Project"}, "values": {"lines_allowed_by_symmetry": 5, "strongest_line_cm-1": null, "strongest_line_percent_of_area": null, "strongest_line_efficiency_1e-9_per_cm_per_sr": null, "total_efficiency_1e-9_per_cm_per_sr": null, "lines": [{"frequency_cm-1": 36, "symmetry": "E2g", "area_percent_of_strongest": null, "kinetic_energy_and_motion": "Rb 58%, As 42%"}, {"frequency_cm-1": 60, "symmetry": "E1g", "area_percent_of_strongest": null, "kinetic_energy_and_motion": "Rb 100%"}, {"frequency_cm-1": 69, "symmetry": "E2g", "area_percent_of_strongest": null, "kinetic_energy_and_motion": "Rb 88%"}, {"frequency_cm-1": 93, "symmetry": "A1g", "area_percent_of_strongest": null, "kinetic_energy_and_motion": "Rb 100%"}, {"frequency_cm-1": 107, "symmetry": "E2g", "area_percent_of_strongest": null, "kinetic_energy_and_motion": "Rb 53%, As 47%; stretches Rb–As"}], "optical_modes_by_where_symmetry_allows_them": {"Raman": "A1g + E1g + 3E2g", "infrared": "2A2u + 2E1u", "neither Raman nor infrared": "3B1g + B2u + E2u"}, "mean_electronic_permittivity": 6.83}, "ground_state": {"method": "r²SCAN+rVV10", "program": "dft", "energy_above_hull_meV_per_atom": 0, "magnetic_order": "none"}, "notes_on_the_results": {"notes": ["In r²SCAN+rVV10 the crystal has almost no gap, so any laser would be in resonance.", "In r²SCAN+rVV10 the least direct gap is only 0.32 eV, under our limit of 0.7 eV, below which a response of third order depends strongly on the gap, and may not be converged. So the lines' areas are unsettled, and nothing that rests on them counts as a value.", "Its lines under 50 cm⁻¹ aren't counted among the strongest, in the shares or in the efficiencies. They lie close to the laser's own line, and their areas go nearly as the inverse square of an unsure frequency. As calculated, and in percent of the strongest line above 50 cm⁻¹, the area is 5 at 36 cm⁻¹.", "By the unsettled areas, the line of largest area above 50 cm⁻¹, at 93 cm⁻¹ and of symmetry A1g, has an efficiency of 4367 × 10⁻⁹ per cm and steradian, and 52% of the area of all the lines above 50 cm⁻¹. Together, they have 8457 × 10⁻⁹ per cm and steradian.", "In the vibration at 93 cm⁻¹, with the largest move of an atom taken as 0.1 Å, the first-order changes of length include −0.05 to +0.10 Å for Rb–As (3.48 to 3.91 Å long, and changing most at 3.53).", "For the three strongest lines above 50 cm⁻¹ by the unsettled areas, the sites with at least 15% of the kinetic energy are: Rb2 (100%) in the A1g line at 93 cm⁻¹; Rb2 (84%) in the E2g line at 69 cm⁻¹; Rb2 (100%) in the E1g line at 60 cm⁻¹. An element's sites are numbered in the structure's order.", "With a least direct gap of only 0.32 eV in r²SCAN+rVV10, the Raman strengths are rough, and in our test a gap of 1.2 eV gave ZnO the wrong strongest line. They grow fast as a gap narrows, so any error in the gap shows in them, and a laser of 2.33 eV that is near the real gap, or above it, gives other strengths, by resonance.", "Its harmonic spectrum, by frozen waves, leaves it unsettled whether any mode is imaginary. The lowest came out at 16i cm⁻¹ at K.", "The remaining notes are on the crystal's structure and ground state.", "In r²SCAN+rVV10, a gap as narrow as this crystal's is often half the real one, or less."]}, "run_times": {"this_property": ["r²SCAN+rVV10 finite-difference Γ-point phonons with their ground state, 2 runs (8 atoms): 49 s (144 k-points) and 2.0 min (600 k-points) on 16 vCPUs (AMD EPYC).", "r²SCAN DFPT permittivity and Born charges with their ground state (8 atoms, 144 k-points, further k-points of its own for the field's response): 49 s on 16 vCPUs (AMD EPYC).", "r²SCAN DFPT Raman tensors and χ⁽²⁾ with their ground state (8 atoms, 48 k-points, 245-point k-mesh for the density and further k-points of its own for the field's response): 7.3 min on 16 vCPUs (Intel Xeon).", "Together these used 2.9 vCPU-hours."]}}